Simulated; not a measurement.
{"formula": "PbSe2", "space_group": "Pa-3", "property": "Seebeck coefficient against doping and temperature", "of": {"carriers": "holes"}, "method": {"name": "Boltzmann equation at a constant relaxation time, on r²SCAN's bands with spin–orbit coupling and without rVV10", "program": "The DFT code and BoltzTraP2 26.3.1", "known_error": "In our tests on six undoped semimetals at 300 K, it had the wrong sign in four, and missed the measured coefficients by 9 to 177 μV/K. In later tests with the DFT code on ScAs and WSi₂, whose bands overlap by over 1 eV, it had the right signs, and missed their small coefficients by up to 7 μV/K. In our tests on 18 doped crystals with gaps under 1 eV in r²SCAN, it missed 76 measured coefficients by 24 μV/K in the median, and nine in ten by under 100."}, "notes": ["BoltzTraP2 interpolated the bands from 47 k-points that symmetry leaves distinct, and misses further points near the edges by about 2 meV.", "Each mass is that of one parabolic band with as many holes and the same conductivity or Seebeck coefficient. Those are of the holes alone, and count the undoped crystal's own among them.", "While one sign of carrier conducts, the coefficient depends on how the relaxation time changes with energy, and not on its length. The second set of values has scattering in proportion to the density of states, which in doped crystals missed measurements by more, nearly always falling short, and sometimes had the wrong sign.", "Doping only moves the Fermi level in the static crystal's bands, which is crude at 10²¹ per cm³. Phonon drag and polarons are left out, and whether the crystal can be so doped or so heated isn't calculated.", "The remaining notes are on the crystal's structure and ground state.", "The ground state's two gaps alone don't show whether spin–orbit coupling has inverted the bands.", "Without spin–orbit coupling, the gap in r²SCAN+rVV10 of a compound of Pb, Bi or Po can be far wider than the real one, as it is in PbTe and Bi₂Te₃.", "With spin–orbit coupling a gap in r²SCAN+rVV10 is usually too narrow, unless the bands are inverted, so it needn't be nearer the real one than the gap without."], "caution": "Some of these results are doubtful; see the notes after them.", "values": {"net_doping_per_cm3": [1e+18, 1e+19, 1e+20, 1e+21], "seebeck_coefficient_microvolt_per_K": {"300 K": [298, 151, 55, null], "600 K": [123, 213, 107, null], "900 K": [128, 160, 150, null]}, "seebeck_coefficient_with_scattering_by_density_of_states_microvolt_per_K": {"300 K": [105, 97, 11, null], "600 K": [-40, 83, 37, null], "900 K": [36, 54, 58, null]}, "conductivity_over_relaxation_time_1e18_per_ohm_m_s": {"300 K": [0.14, 1.2, 9.3, null], "600 K": [0.54, 1.2, 9.0, null], "900 K": [2.0, 2.4, 8.6, null]}, "undoped_seebeck_coefficient_microvolt_per_K": {"300 K": -62, "600 K": 84, "900 K": 124}, "undoped_seebeck_coefficient_with_scattering_by_density_of_states_microvolt_per_K": {"300 K": -197, "600 K": -57, "900 K": 34}, "undoped_conductivity_over_relaxation_time_1e18_per_ohm_m_s": {"300 K": 0.054, "600 K": 0.51, "900 K": 2.0}, "undoped_carriers_of_each_sign_per_cm3": {"300 K": 1.3e+17, "600 K": 3e+18, "900 K": 1.7e+19}, "fermi_level_below_the_valence_band_top_eV": {"300 K": [-0.03, 0.05, 0.22, null], "600 K": [-0.06, 0.01, 0.2, null], "900 K": [-0.02, 0.0, 0.17, null]}, "conductivity_mass_in_electron_masses": {"300 K": [0.22, 0.23, 0.3, null], "600 K": [0.25, 0.26, 0.31, null], "900 K": [0.29, 0.3, 0.33, null]}, "seebeck_mass_in_electron_masses": {"300 K": [0.28, 0.29, 0.4, null], "600 K": [0.32, 0.33, 0.42, null], "900 K": [0.39, 0.39, 0.46, null]}, "highest_power_factor_over_relaxation_time_1e10_W_per_m_K2_s": {"300 K": 3.2, "600 K": 11, "900 K": 23}, "doping_at_that_power_factor_per_cm3": {"300 K": 2e+20, "600 K": 2e+20, "900 K": 3e+20}, "seebeck_coefficient_at_that_power_factor_microvolt_per_K": {"300 K": 42, "600 K": 77, "900 K": 97}, "with_a_coefficient_of_at_least_100_microvolt_per_K": {"highest_power_factor_over_relaxation_time_1e10_W_per_m_K2_s": {"300 K": 2.8, "600 K": 11, "900 K": 23}, "doping_at_that_power_factor_per_cm3": {"300 K": 1e+19, "600 K": 1e+20, "900 K": 3e+20}, "seebeck_coefficient_at_that_power_factor_microvolt_per_K": {"300 K": 127, "600 K": 100, "900 K": 100}}, "gap_of_these_bands_eV": 0.12}, "structure": {"cell": {"a": 7.179}, "sites": [["Pb", "4a", 0, 0, 0], ["Se", "8c", 0.4048, 0.4048, 0.4048]], "relaxed_in": "r²SCAN+rVV10", "starting_structure": "a calculated one from the Open Quantum Materials Database"}, "ground_state": {"method": "r²SCAN+rVV10", "program": "dft", "energy_above_hull_meV_per_atom": 67, "magnetic_order": "none"}, "notes_on_the_results": {"notes": ["The undoped crystal's own electrons and holes change the coefficient by 10 μV/K or more up to 10¹⁸ per cm³ at 300 K, up to 10¹⁹ at 600 K and up to 10¹⁹ at 900 K, and the second set's often at heavier doping and lower temperature too. Those values hang on the gap, and on giving electrons and holes the same relaxation time. r²SCAN usually makes a gap too narrow. HSE06 gives these bands a gap of 0.32 eV.", "The bands have a gap of 0.12 eV, against a gap of 0.57 eV without spin–orbit coupling. A narrow gap or an overlap can change much with the method, and these results with it.", "Within 0.3 eV of their top, the valence bands have maxima at Γ (one valley, shared by 2 bands) and at Γ (one valley, 0.23 eV lower).", "The undoped values hang on the gap, and the coefficient above all on the assumption that electrons and holes have the same relaxation time. At 600 K the two sets disagree even in its sign, so the bands alone don't settle it.", "A null Seebeck coefficient at one doping is where the Fermi level would lie over 0.5 eV beyond the gap, which wasn't calculated.", "The highest power factor is sought among the dopings of 10¹⁷ to 10²¹ per cm³ that give the coefficient the carriers' own sign, and leave the Fermi level within 0.5 eV of the gap. At 300, 600 and 900 K its coefficient is under 100 μV/K in size, so the carriers' own conduction of heat would leave a poor thermoelectric.", "The remaining notes are on the crystal's structure and ground state.", "Another structure of this formula, one from the Materials Project in space group I4/mcm, lies 37 meV per atom below the crystal."]}, "run_times": {"this_property": ["r²SCAN single point, 2 runs (12 atoms): 8 s (32 k-points) and 10 s (108 k-points) on 4 vCPUs (AMD EPYC).", "r²SCAN single point with band energies, 3 runs (12 atoms, 54 k-points): from 10 s (bands at 7 k-points) to 17 s (bands at 36 k-points) on 4 vCPUs (AMD EPYC), summing to 40 s.", "r²SCAN+SOC single point with band energies, 4 runs (12 atoms, 54 k-points): from 10 s (bands at 2 k-points) to 33 s (bands at 50 k-points) on 16 vCPUs (AMD EPYC), summing to 68 s.", "BoltzTraP2, band interpolation and Boltzmann transport (12 atoms, 8 bands, 47 irreducible k-points): 3 s on 4 vCPUs (AMD EPYC).", "BoltzTraP2, band interpolation and search for valleys (12 atoms, 8 bands, 47 irreducible k-points): 3 s on 4 vCPUs (AMD EPYC).", "Together these used 22 vCPU-minutes."]}}